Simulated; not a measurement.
{"formula": "CrIrP", "space_group": "Pnma", "property": "electric field gradients and quadrupole couplings", "method": {"name": "r²SCAN", "program": "dft", "known_error": "These runs use the DFT code's usual PAW data, as the ground state did."}, "notes": ["The gradients are for atoms at rest. Vzz is the tensor's principal value of largest size. A coupling is the size of eQVzz/h, for the isotope's tabulated quadrupole moment Q (Stone, IAEA, INDC(NDS)-0833, 2021).", "Spin–orbit coupling is left out, which can move the gradients at and beside Ir. In our tests it moved some heavy elements' by next to nothing, and Bi's in Bi₂Se₃ by over half.", "The remaining notes are on the crystal's structure and ground state.", "r²SCAN can give a metal moments that are too large, or that the real one lacks, and can choose the wrong order.", "r²SCAN's large moments on Cr made several metals' volumes over 5% too large in our tests."], "caution": "Some of these results are doubtful; see the notes after them.", "structure": {"cell": {"a": 6.23, "b": 3.72, "c": 7.084}, "sites": [["Cr", "4c", 0.0247, 0.25, 0.1613], ["Ir", "4c", 0.154, 0.25, 0.5719], ["P", "4c", 0.2716, 0.25, 0.876]], "relaxed_in": "r²SCAN", "starting_structure": "a calculated one from the Alexandria database"}, "values": {"sites": {"Cr": {"Vzz_1e21_V_per_m2": -1.83, "asymmetry": 0.82, "isotope": "53Cr", "quadrupole_coupling_size_MHz": 6.64, "highest_NQR_line_MHz": 3.67}, "Ir": {"Vzz_1e21_V_per_m2": -9.45, "asymmetry": 0.86, "isotope": "191Ir", "quadrupole_coupling_size_MHz": 186, "highest_NQR_line_MHz": 104}, "P": {"Vzz_1e21_V_per_m2": 2.35, "asymmetry": 0.72}}}, "ground_state": {"method": "r²SCAN", "program": "dft", "energy_above_hull_meV_per_atom": 0, "magnetic_order": "antiferromagnetic"}, "notes_on_the_results": {"notes": ["By Löwdin's projections in the DFT code, Ir's d orbitals hold 8.13 electrons, and dxy + dx²−y² − (dxz + dyz)/2 − dz² is −0.01, with z along the axis of Vzz. These counts move charge from anions to cations, so they compare only between sites with like neighbours, and to about 0.03 electron. A positive imbalance makes Vzz more positive, but uneven p orbitals, which aren't counted, often outweigh it.", "The gradient at Ir is less sure than the known error says.", "At Cr and P, a coarser mesh of k-points may change the gradient by up to a quarter, or by 0.04 × 10²¹ V/m² where it is small.", "The gradients are those of the magnetic state, whose order, uneven filling of the orbitals or slight distortion can give a site a gradient or an asymmetry that the structure's symmetry forbids. Where it makes a site's atoms differ, the largest is given. Vzz runs from −9.45 to −9.03 at Ir, from −1.83 to +1.02 at Cr and from +2.13 to +2.35 at P. An NQR line leaves out the hyperfine field of that order, which would split it.", "Where the asymmetry is near 1, Vzz's sign and axis say little.", "The remaining notes are on the crystal's structure and ground state.", "In its magnetic order, a distortion strains the crystal by up to 0.2% and shifts atoms by up to 0.03 Å, which is averaged out in the structure that is given.", "The ground state's bands, in r²SCAN, touch or overlap only slightly, and that functional can close a real gap."]}, "run_times": {"this_property": ["r²SCAN single point with electric field gradients (24 atoms, 550 k-points, spin-polarised): 3.7 min on 16 vCPUs (Intel Xeon).", "r²SCAN single point with electric field gradients on a coarser k-mesh as a check (24 atoms, 294 k-points, spin-polarised): 2.1 min on 16 vCPUs (Intel Xeon).", "r²SCAN single point (24 atoms, 294 k-points, spin-polarised): 2.0 min on 16 vCPUs (Intel Xeon).", "Together these used 2.1 vCPU-hours."]}}